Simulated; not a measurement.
{"case": "Ga in place of Si at the interface of WSi₂(110) on Si(111)", "method": "The results below are calculated by density functional theory, and not measured. Each follows the name of its functional. The learned potential PET-MAD relaxed 247 starting structures. From its lowest and displacements of the best, r²SCAN in our DFT code (PAW, 500 eV, Gaussian smearing of 0.1 eV) relaxed 23 to 0.02 eV/Å on a shifted 3×3 k-mesh, and gave the listed sites' values on 6×6. The slab has a dipole correction. Its two ends are held, at the distance that PET-MAD's relaxation or else the clean cell gave, unless r²SCAN's stress across it was over 0.3 GPa and so reset that. HSE06, also in our DFT code, ran on the whole cell at r²SCAN's structures. Its value is its difference from r²SCAN on 4×4, added to r²SCAN's. Taking that on 3×3 instead moves the energies and shifts that are given by up to 0.04 eV. For 2 of HSE06's sites our DFT code warned that a state with a gap or unpaired electrons might lie lower, which wasn't pursued. Band edges are the bulk crystal's in the same functional, placed in the cell by the potential at its atoms. For the lower density, only each region's lowest site, and any undistorted rival of a distorted one, were relaxed again by r²SCAN in a wider cell, with spin where they had it and values on 3×3. The meshes leave a change of under about 0.03 eV between the densities unresolved. A site has spin only where a moment is given. Nothing has spin–orbit coupling.", "check_against_measurements": "This method failed its check against measurements: r²SCAN missed 14 segregation and partition energies at silicides and germanides by 0.46 eV (root mean square), against 0.28 eV for guessing zero, though nearly all of those rest on one study each and about half weren't at equilibrium. Its shifts at the lowest site missed 22 measured changes in the effective barrier, mostly at unknown densities of dopant, by 0.26 eV, against 0.29 eV for guessing no change, and had the right sign for only 11 of the 15 that were 0.1 eV or more. No measurement tested the segregation energy from the semiconductor's interior, which site is lowest, the barriers themselves, or any value in HSE06 or at the lower density.", "numerical_checks": "In 24 cases at contacts, r²SCAN single points in VASP came within 0.08 eV of our DFT code's for one segregation energy each and any shift, and a finer k-mesh moved those by up to 0.04 eV. A longer search found no lower site for that energy but for a form of Se in Si that only a dense sheet can take. A slab thinner by a fifth moved four dopants' energies at one contact by up to 0.07 eV from the semiconductor's interior and 0.13 eV from the metal's.", "limits": "This is one ordered interface at 0 K, with one dopant atom in each cell. It has no steps, dislocations, vacancies, clusters or second phases, which can dominate a real sample, and nothing tests whether so much of the dopant would dissolve.", "interface": "Calculated figures here are r²SCAN's, unless another method is named. WSi₂ (C11b, space group I4/mmm, with a = 3.21 and c = 7.80 Å before straining) is laid with its (110) face on Si(111), and its [0 0 1] direction along the semiconductor's [1 −1 0]. The semiconductor has r²SCAN's own lattice, and the contact is strained to fit it, by −1.3% along that direction and −2.1% across it. That leaves it under a mean compression of 7.7 GPa, which a relaxed film lacks. That stress raises a dopant's energy inside the contact by about 0.24 eV for each 5 Å³ that it adds, and does the opposite for one that shrinks the crystal. This orientation was picked because it fits a small cell, and needn't be the one in which a real film grows. The Si ends in a plane of 4 Si, with 1 bond between those atoms. The next plane has 1 Si, and the one over it 6 Si and 3 W. At the interface, 1 Si lies off the contact's own sites, and is counted with it. The bonds from the semiconductor to the contact, up to 1.2 times the sum of the covalent radii, are 4 Si–W of 2.58 to 2.68 Å and 3 Si–Si of 2.31 to 2.55 Å. The slab has 29 Å of the semiconductor under 16 Å of the contact. The contact's far face is held on the strained crystal's sites, and is bare. Hydrogen closes every bond of the semiconductor's far face. The learned potential PET-MAD searched over where each crystal ends and how the two lie, with single atoms of W and Si added or removed, and r²SCAN relaxed 7 of its lowest structures. The lowest of those was taken. Short anneals with that potential then found no lower arrangement of the same atoms. The search may have missed a lower structure, and kept only abrupt ones, so any mixing or further reaction of the two crystals is left out. The structure wasn't compared with a measured one.", "definitions": "The segregation energy is that of the cell with Ga on the lowest site found at the interface, less that with it on the lowest found in one side's interior, both in place of Si. It is negative where the dopant prefers the interface, which reaches from about 3.9 Å under the boundary to 3.3 Å over it. The boundary is the height at which Si, below, meets WSi₂. The energies in sites count from that lowest site at the interface. Every cell is neutral and has one dopant, so in an interior too the dopants form a sheet. Its carriers can pass to the other side, 1 to 2 nm away, so that reference isn't a bulk crystal's at a set Fermi level. The shift is the doped cell's barrier for electrons less the clean cell's, from the electrostatic potential at the deep atoms of each side, so that it includes any band bending in the first 1 to 2 nm. The barrier for holes changes by as much the other way. A barrier lies between the Fermi level and a band edge of bulk Si, and is negative where the Fermi level is in that band. Ga was also tried in place of W or as an interstitial, with DFT only where the potential put that near the lowest. Sites that replace different atoms are compared at the chemical potentials that the crystals Si and WSi₂ set.", "warnings": ["Some of these results are doubtful; see the notes after them."], "dopant_density_in_1e14_per_cm2": 1.95, "segregation_energy_eV": {"from the interior of Si": {"r2SCAN": -0.76, "HSE06": -0.91}, "from the interior of WSi₂": {"r2SCAN": -0.7, "HSE06": -0.66}}, "electron_barrier_shift_eV": {"r2SCAN": 0.26, "HSE06": 0.35}, "lowest_site_at_the_interface": {"relaxed_in": "r2SCAN", "place": "the second atomic layer of Si", "sort": "in place of Si", "height_over_the_boundary_A": -1.3, "neighbours": "5 Si at 2.40 to 2.63 Å", "replaces_atom": 75}, "partition_energy_eV": {"inside WSi₂ less inside Si": {"r2SCAN": -0.07, "HSE06": -0.26}}, "barriers_eV": {"r2SCAN": {"clean": {"for electrons": 0.31, "for holes": 0.47}, "doped": {"for electrons": 0.57, "for holes": 0.21}}, "HSE06": {"clean": {"for electrons": 0.44, "for holes": 0.72}, "doped": {"for electrons": 0.79, "for holes": 0.37}}}, "at_a_lower_density_in_r2SCAN": {"dopant_density_in_1e14_per_cm2": 0.49, "segregation_energy_eV": {"from the interior of Si": -0.75, "from the interior of WSi₂": -0.69}, "electron_barrier_shift_eV": 0.1, "neighbours_at_the_interface": "5 Si at 2.40 to 2.61 Å"}, "sites": [{"relaxed_in": "r2SCAN", "place": "the interior of Si", "sort": "in place of Si", "height_over_the_boundary_A": -16.2, "neighbours": "4 Si at 2.38 to 2.39 Å", "replaces_atom": 35, "counts_as_the_interface": false, "energy_eV": {"r2SCAN": 0.76, "HSE06": 0.91}, "raises_the_upper_ends_levels_against_the_lowers_by_eV": {"r2SCAN": -0.54}}, {"relaxed_in": "r2SCAN", "place": "the sixth atomic layer of Si", "sort": "in place of Si", "height_over_the_boundary_A": -7.6, "neighbours": "4 Si at 2.35 to 2.40 Å", "replaces_atom": 49, "counts_as_the_interface": false, "energy_eV": {"r2SCAN": 0.7}, "raises_the_upper_ends_levels_against_the_lowers_by_eV": {"r2SCAN": -0.47}}, {"relaxed_in": "r2SCAN", "place": "the third atomic layer of Si", "sort": "in place of Si", "height_over_the_boundary_A": -3.6, "neighbours": "4 Si at 2.34 to 2.41 Å", "replaces_atom": 74, "counts_as_the_interface": true, "energy_eV": {"r2SCAN": 0.51, "HSE06": 0.59}, "electron_barrier_shift_eV": {"r2SCAN": 0.39, "HSE06": 0.59}}, {"relaxed_in": "r2SCAN", "place": "the second atomic layer of Si", "sort": "in place of Si", "height_over_the_boundary_A": -1.5, "neighbours": "4 Si at 2.33 to 2.67 Å", "replaces_atom": 83, "counts_as_the_interface": true, "energy_eV": {"r2SCAN": 0.12}, "electron_barrier_shift_eV": {"r2SCAN": 0.2}}, {"relaxed_in": "r2SCAN", "place": "the second atomic layer of Si", "sort": "in place of Si", "height_over_the_boundary_A": -1.4, "neighbours": "4 Si at 2.37 to 2.61 Å", "replaces_atom": 79, "counts_as_the_interface": true, "energy_eV": {"r2SCAN": 0.0, "HSE06": -0.01}, "electron_barrier_shift_eV": {"r2SCAN": 0.24, "HSE06": 0.28}}, {"relaxed_in": "r2SCAN", "place": "the second atomic layer of Si", "sort": "in place of Si", "height_over_the_boundary_A": -1.3, "neighbours": "5 Si at 2.40 to 2.63 Å", "replaces_atom": 75, "counts_as_the_interface": true, "energy_eV": {"r2SCAN": 0.0, "HSE06": 0.0}, "electron_barrier_shift_eV": {"r2SCAN": 0.26, "HSE06": 0.35}}, {"relaxed_in": "r2SCAN", "place": "the first atomic layer of Si", "sort": "in place of Si", "height_over_the_boundary_A": -0.4, "neighbours": "4 Si at 2.40 to 2.53 Å and 1 W at 2.77 Å", "replaces_atom": 84, "counts_as_the_interface": true, "energy_eV": {"r2SCAN": 0.08}, "electron_barrier_shift_eV": {"r2SCAN": 0.13}}, {"relaxed_in": "r2SCAN", "place": "the interior of WSi₂", "sort": "in place of Si", "height_over_the_boundary_A": 8.9, "neighbours": "5 Si at 2.55 to 2.62 Å and 5 W at 2.59 to 2.68 Å", "replaces_atom": 114, "counts_as_the_interface": false, "energy_eV": {"r2SCAN": 0.7, "HSE06": 0.66}}], "change_in_an_electrons_potential_energy": {"about": "In r²SCAN, with the dopant on that lowest site: the median over the other atoms in slices of 4 Å, against the deep atoms of Si.", "height_over_the_boundary_A": [-29, -26, -22, -17, -13, -10, -6, -2, 2, 6, 10, 15], "eV": [0.0, 0.0, 0.0, 0.0, 0.0, 0.0, 0.0, -0.05, -0.13, -0.15, -0.23, -0.3]}, "structures": {"about": "Cartesian positions in Å, both relaxed in r²SCAN. The doped one has the lowest site at the interface, and began from PET-MAD's relaxed structure. Atoms count from 1.", "cell": [[7.6993, 0.0, 0.0], [-3.8496, 6.6678, 0.0], [0.0, 0.0, 59.8041]], "boundary_z": 37.51, "held_atoms": [1, 2, 8, 9, 15, 16, 22, 23, 29, 30, 31, 32, 119, 120, 121, 122, 123, 124, 131, 132, 133, 134, 135, 136, 143, 144, 145, 146, 147, 148], "clean": ["Si -1.917 3.328 7.995", "Si 0.008 4.440 8.755", "Si 0.008 4.440 11.109", "Si 1.932 5.551 11.896", "Si 1.933 5.552 14.252", "Si -3.842 6.663 15.039", "Si -3.842 6.663 17.396", "Si -3.842 6.662 7.995", "Si 1.932 1.106 8.755", "Si 1.933 1.106 11.110", "Si 3.857 2.218 11.896", "Si 3.858 2.218 14.252", "Si -1.917 3.329 15.039", "Si -1.917 3.329 17.396", "Si 1.932 3.329 7.995", "Si 3.857 4.440 8.755", "Si 3.858 4.440 11.109", "Si -1.917 5.551 11.896", "Si -1.917 5.551 14.253", "Si 0.007 6.663 15.038", "Si 0.007 6.663 17.396", "Si 0.008 6.662 7.995", "Si 5.782 1.106 8.755", "Si 5.782 1.106 11.109", "Si 0.008 2.217 11.896", "Si 0.008 2.218 14.253", "Si 1.932 3.329 15.038", "Si 1.933 3.330 17.395", "H -1.917 3.329 6.500", "H -3.842 6.662 6.500", "H 1.932 3.328 6.500", "H 0.008 6.662 6.501", "Si 1.932 1.108 18.181", "Si 1.932 1.109 20.538", "Si 3.856 2.219 21.325", "Si 3.856 2.220 23.683", "Si -1.920 3.335 24.466", "Si -1.922 3.340 26.822", "Si 0.005 4.444 27.613", "Si 0.004 4.445 29.971", "Si 1.911 5.591 30.746", "Si 0.008 4.441 18.181", "Si 0.008 4.441 20.538", "Si 1.933 5.551 21.326", "Si 1.934 5.550 23.684", "Si -3.841 6.664 24.466", "Si -3.839 6.664 26.823", "Si 1.939 1.096 27.619", "Si 1.947 1.082 29.980", "Si 3.867 2.220 30.745", "Si 5.781 1.107 18.183", "Si 5.781 1.106 20.540", "Si 0.006 2.219 21.325", "Si 0.005 2.219 23.682", "Si 1.929 3.327 24.472", "Si 1.927 3.322 26.831", "Si 3.845 4.443 27.612", "Si 3.831 4.445 29.969", "Si -1.938 5.519 30.772", "Si 3.857 4.441 18.181", "Si 3.858 4.441 20.538", "Si -1.917 5.554 21.322", "Si -1.915 5.556 23.678", "Si 0.010 6.665 24.467", "Si 0.015 6.665 26.824", "Si 5.789 1.119 27.599", "Si 5.799 1.132 29.952", "Si 0.038 2.221 30.750", "Si 1.887 5.627 33.102", "Si 3.840 6.669 33.913", "Si 0.003 0.014 36.265", "Si 1.736 1.448 37.127", "Si 3.879 2.216 33.101", "Si -1.852 3.227 33.946", "Si 5.869 3.005 36.316", "Si -1.022 5.406 37.786", "Si -1.982 5.466 33.137", "Si -0.116 6.657 33.881", "Si 3.622 0.244 36.222", "Si 5.636 0.777 37.225", "Si 0.079 2.212 33.105", "Si 1.988 3.411 33.840", "Si 2.189 3.600 36.156", "Si 4.218 4.480 37.154", "W 4.984 4.603 39.635", "Si 6.257 2.342 39.584", "Si 7.537 0.152 39.631", "W -0.789 5.693 41.884", "Si 0.506 3.461 41.922", "Si 1.779 1.257 41.906", "W 4.990 0.140 44.168", "Si 2.429 4.581 44.174", "Si 3.705 2.371 44.167", "W 4.986 0.156 39.662", "Si 2.445 4.592 39.517", "Si 3.716 2.389 39.593", "W 6.929 1.263 41.903", "Si 4.345 5.689 41.867", "Si 5.622 3.474 41.872", "W 1.144 2.364 44.180", "Si 2.430 0.133 44.178", "Si -0.146 4.594 44.178", "W 1.142 2.345 39.577", "Si 2.429 0.196 39.635", "Si -0.050 4.551 39.697", "W 3.051 3.469 41.887", "Si 4.354 1.252 41.869", "Si 1.788 5.704 41.866", "W 4.992 4.586 44.171", "Si 6.277 2.358 44.178", "Si 7.554 0.147 44.171", "Si 0.308 3.476 37.419", "W 6.917 1.253 46.458", "Si 4.354 5.692 46.459", "Si 5.630 3.482 46.459", "W 1.144 2.364 48.740", "Si 2.431 0.135 48.746", "Si -0.143 4.594 48.747", "W 3.069 3.476 51.020", "Si 4.356 1.247 51.020", "Si 1.782 5.705 51.020", "W 4.994 4.587 53.304", "Si 6.281 2.358 53.304", "Si 7.556 0.148 53.304", "W 3.068 3.476 46.458", "Si 4.355 1.247 46.457", "Si 1.781 5.705 46.459", "W 4.994 4.587 48.739", "Si 6.280 2.358 48.745", "Si 7.556 0.148 48.746", "W -0.780 5.698 51.020", "Si 0.507 3.469 51.020", "Si 1.782 1.260 51.020", "W 4.994 0.142 53.304", "Si 2.431 4.580 53.304", "Si 3.707 2.371 53.304", "W -0.782 5.699 46.459", "Si 0.505 3.470 46.463", "Si 1.782 1.258 46.463", "W 4.994 0.142 48.739", "Si 2.431 4.580 48.745", "Si 3.706 2.371 48.745", "W 6.919 1.253 51.020", "Si 4.356 5.692 51.020", "Si 5.632 3.482 51.020", "W 1.144 2.364 53.304", "Si 2.431 0.135 53.304", "Si -0.143 4.593 53.304"], "doped": ["Si -1.917 3.328 7.935", "Si 0.008 4.440 8.695", "Si -0.004 4.438 11.052", "Si 1.919 5.550 11.840", "Si 1.910 5.549 14.199", "Si -3.867 6.660 14.986", "Si -3.876 6.658 17.346", "Si -3.842 6.662 7.935", "Si 1.932 1.106 8.695", "Si 1.921 1.104 11.051", "Si 3.844 2.216 11.840", "Si 3.834 2.215 14.198", "Si -1.942 3.326 14.985", "Si -1.951 3.324 17.344", "Si 1.932 3.329 7.935", "Si 3.857 4.440 8.695", "Si 3.846 4.438 11.052", "Si -1.930 5.550 11.840", "Si -1.940 5.549 14.198", "Si -0.017 6.660 14.986", "Si -0.027 6.658 17.345", "Si 0.008 6.662 7.936", "Si 5.782 1.106 8.695", "Si 5.771 1.105 11.051", "Si -0.005 2.216 11.840", "Si -0.015 2.215 14.198", "Si 1.908 3.326 14.986", "Si 1.899 3.324 17.344", "H -1.917 3.329 6.440", "H -3.842 6.662 6.441", "H 1.932 3.328 6.441", "H 0.008 6.662 6.441", "Si 1.896 1.102 18.133", "Si 1.886 1.102 20.493", "Si 3.810 2.213 21.282", "Si 3.799 2.212 23.642", "Si -1.979 3.327 24.429", "Si -1.991 3.330 26.789", "Si -0.065 4.435 27.583", "Si -0.078 4.437 29.946", "Si 1.831 5.579 30.729", "Si -0.028 4.435 18.132", "Si -0.038 4.434 20.490", "Si 1.885 5.544 21.277", "Si 1.876 5.542 23.635", "Si -3.901 6.654 24.422", "Si -3.910 6.652 26.779", "Si 1.866 1.088 27.563", "Si 1.863 1.076 29.918", "Si 3.779 2.198 30.700", "Si 5.746 1.102 18.133", "Si 5.736 1.100 20.493", "Si -0.041 2.212 21.281", "Si -0.053 2.211 23.641", "Si 1.870 3.321 24.429", "Si 1.857 3.317 26.789", "Si 3.774 4.434 27.580", "Si 3.750 4.433 29.942", "Si -2.022 5.526 30.732", "Si 3.822 4.435 18.132", "Si 3.813 4.434 20.491", "Si -1.964 5.546 21.278", "Si -1.972 5.546 23.636", "Si -0.048 6.655 24.424", "Si -0.053 6.654 26.782", "Si 5.719 1.106 27.564", "Si 5.719 1.117 29.918", "Si -0.039 2.206 30.714", "Si 1.795 5.619 33.094", "Si 3.746 6.665 33.912", "Si -0.124 0.017 36.280", "Si 1.692 1.366 37.131", "Si 3.793 2.198 33.052", "Si -1.960 3.255 33.858", "Ga 5.699 2.899 36.236", "Si -1.336 5.044 37.535", "Si -2.069 5.490 33.094", "Si -0.203 6.653 33.890", "Si 3.527 0.072 36.264", "Si 5.510 0.692 37.279", "Si -0.025 2.204 33.071", "Si 1.901 3.388 33.792", "Si 2.094 3.488 36.115", "Si 3.991 4.492 37.203", "W 4.977 4.606 39.647", "Si 6.274 2.350 39.562", "Si 7.552 0.158 39.651", "W -0.777 5.693 41.907", "Si 0.514 3.475 41.876", "Si 1.796 1.249 41.877", "W 5.002 0.143 44.190", "Si 2.437 4.583 44.173", "Si 3.713 2.373 44.165", "W 5.019 0.169 39.729", "Si 2.436 4.597 39.520", "Si 3.724 2.370 39.614", "W 6.944 1.271 41.923", "Si 4.363 5.693 41.871", "Si 5.637 3.482 41.866", "W 1.153 2.367 44.193", "Si 2.439 0.136 44.166", "Si -0.137 4.594 44.162", "W 1.158 2.338 39.593", "Si 2.479 0.159 39.535", "Si -0.057 4.631 39.567", "W 3.063 3.472 41.914", "Si 4.360 1.258 41.886", "Si 1.801 5.701 41.880", "W 4.999 4.588 44.192", "Si 6.288 2.363 44.173", "Si 7.565 0.151 44.168", "Si 0.278 3.398 37.456", "W 6.923 1.254 46.469", "Si 4.361 5.694 46.455", "Si 5.636 3.483 46.455", "W 1.146 2.365 48.744", "Si 2.433 0.137 48.741", "Si -0.140 4.593 48.741", "W 3.069 3.476 51.021", "Si 4.356 1.247 51.021", "Si 1.782 5.705 51.021", "W 4.994 4.587 53.304", "Si 6.281 2.358 53.304", "Si 7.556 0.148 53.304", "W 3.074 3.477 46.471", "Si 4.360 1.249 46.455", "Si 1.787 5.705 46.456", "W 4.997 4.588 48.745", "Si 6.283 2.360 48.741", "Si 7.559 0.148 48.741", "W -0.780 5.698 51.021", "Si 0.507 3.469 51.021", "Si 1.782 1.260 51.021", "W 4.994 0.142 53.304", "Si 2.431 4.580 53.304", "Si 3.707 2.371 53.304", "W -0.776 5.700 46.468", "Si 0.511 3.472 46.454", "Si 1.787 1.260 46.455", "W 4.996 0.143 48.745", "Si 2.433 4.582 48.741", "Si 3.710 2.371 48.741", "W 6.919 1.253 51.021", "Si 4.356 5.692 51.021", "Si 5.632 3.482 51.021", "W 1.144 2.364 53.304", "Si 2.431 0.135 53.304", "Si -0.143 4.593 53.304"]}, "notes_on_the_results": {"warnings": ["In r²SCAN a site in the first atomic layer of Si is only 0.08 eV over the interface's lowest and gives a shift of +0.13 eV, so the shift hangs on which is taken.", "In r²SCAN the fit leaves WSi₂ under a mean pressure of 7.7 GPa, which can move a misfitting dopant's energy there by tenths of an eV from a relaxed film's."]}, "run_times": ["r²SCAN relaxation in our DFT code, 25 runs (148 atoms): 145 to 375 s each on 16 vCPUs (AMD EPYC).", "search of the dopant's sites with the learned potential PET-MAD (148 atoms): 634 s on 16 vCPUs (AMD EPYC).", "r²SCAN single point in our DFT code, 24 runs (148 atoms): 78 to 471 s each on 16 vCPUs (AMD EPYC).", "HSE06 single point in our DFT code, 12 runs (148 atoms): 197 to 413 s each on 32 vCPUs (AMD EPYC).", "r²SCAN relaxation in our DFT code, 4 runs (592 atoms): 823 to 1,907 s each on 60 vCPUs (AMD EPYC, Intel Xeon).", "r²SCAN single point in our DFT code, 4 runs (592 atoms): 526 to 1,769 s each on 60 vCPUs (Intel Xeon).", "r²SCAN band edges of a bulk crystal in our DFT code, 2 runs (2 atoms): 5 s each on 16 vCPUs (AMD EPYC).", "HSE06 band edges of a bulk crystal in our DFT code (2 atoms): 7 s on 16 vCPUs (AMD EPYC)."]}